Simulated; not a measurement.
{"formula": "Ti8CN4", "space_group": "P-4m2", "property": "relaxed structure and formation energy", "method": {"name": "r²SCAN", "program": "dft", "known_error": "On compounds other than oxides and halides in our tests, it missed measured formation enthalpies by 0.06 eV per atom and volumes by 1.6% on average. Its competing phases and elements may have used one too. Put on one zero, their energies agreed within 0.13 meV per atom in nine of ten, but about one magnetic run in fifty ended in another state."}, "notes": ["A learned potential took the relaxation's first steps, and DFT finished it. No distortion of lower symmetry was looked for, except any that an order of spins or orbitals brings, so the crystal may be unstable against one.", "The hull is built from a list of measured and predicted phases of these elements, in the same method. Most of those were relaxed by a learned potential and then loosely by DFT, which in a few left the potential's cell as it was.", "In our tests the cohesive energies of 22 transition metals missed by 0.4 eV per atom on average, and a compound carries its elements' errors in proportion.", "The states at the Fermi level are averaged over about 0.1 eV.", "A label such as Ti1 counts that element's sites, in the structure's order.", "The formation energy is relative to ω-Ti (lower in r²SCAN than its usual form), graphite and N₂ molecules."], "caution": "Some of these results are doubtful; see the notes after them.", "structure": {"cell": {"a": 4.198, "c": 8.62}, "sites": [["Ti", "2e", 0, 0, 0.2569], ["Ti", "2f", 0.5, 0.5, 0.24], ["Ti", "2g", 0, 0.5, 0.0172], ["Ti", "2g", 0, 0.5, 0.4849], ["C", "1a", 0, 0, 0], ["N", "1b", 0.5, 0.5, 0], ["N", "1d", 0, 0, 0.5], ["N", "2g", 0, 0.5, 0.2493]], "relaxed_in": "r²SCAN", "before_relaxation": {"source": "a calculated one, made by putting other elements into a structure from the Materials Project or the Crystallography Open Database and relaxing it with the learned potential PET-OMat", "space_group": "P-4m2", "cell": {"a": 4.216, "c": 8.648}, "sites": [["Ti", "2e", 0, 0, 0.257], ["Ti", "2f", 0.5, 0.5, 0.2406], ["Ti", "2g", 0, 0.5, 0.0166], ["Ti", "2g", 0, 0.5, 0.4858], ["C", "1a", 0, 0, 0], ["N", "1b", 0.5, 0.5, 0], ["N", "1d", 0, 0, 0.5], ["N", "2g", 0, 0.5, 0.25]]}}, "values": {"formation_energy_eV_per_atom": -1.435, "energy_above_hull_meV_per_atom": 55, "cohesive_energy_eV_per_atom": 6.38, "band_gap_eV": 0.0, "states_at_fermi_level_per_eV_per_atom": 0.56, "unenhanced_sommerfeld_coefficient_mJ_per_K2_per_mol_of_atoms": 1.33, "density_g_per_cm3": 4.93, "volume_Å3_per_atom": 11.69, "magnetic_order": "none", "dimensions_of_bonding": 3, "is_polar": false, "nearest_neighbours_Å": {"Ti–N": 2.0, "Ti–C": 2.1}, "neighbours": {"Ti1": "3 N at 2.10 Å, 1 C at 2.21 Å and 12 Ti at 2.88 to 3.16 Å", "Ti2 and Ti4": "3 N at 2.03 to 2.10 Å and 12 Ti at 2.85 to 3.17 Å", "Ti3": "3 N (1 at 2.00 and 2 at 2.10 Å), 2 C at 2.10 Å and 12 Ti at 2.85 to 3.16 Å", "C": "6 Ti (4 at 2.10 and 2 at 2.21 Å)", "N1 and N2": "6 Ti at 2.07 to 2.10 Å", "N3": "6 Ti (1 at 2.00, 1 at 2.03 and 4 at 2.10 Å)"}, "lowest_mixture_of_other_formulas": [{"formula": "Ti2N", "space_group": "P4_2/mnm", "share_of_atoms": 0.577, "formation_energy_eV_per_atom": -1.458, "structure_is_from": "the Materials Project"}, {"formula": "Ti6C3N2", "space_group": "C2/m", "share_of_atoms": 0.282, "formation_energy_eV_per_atom": -1.376, "structure_is_by_analogy": true}, {"formula": "Ti6N5", "space_group": "C2/m", "share_of_atoms": 0.141, "formation_energy_eV_per_atom": -1.854, "structure_is_from": "Alexandria"}], "energy_above_that_mixture_meV_per_atom": 55}, "notes_on_the_results": {"notes": ["Through its 1 C and 3 N, Ti1 shares edges with 4 Ti, and corners with 12 Ti (Ti–N/C–Ti 90 to 180°). Through their 3 N, Ti2 and Ti4 each share edges with 2 Ti, and corners with 11 Ti (Ti–N–Ti 90 to 180°). Through its 2 C and 3 N, Ti3 shares edges with 8 Ti, and corners with 9 Ti (Ti–N/C–Ti 94 to 180°).", "Another structure of this formula, one from Alexandria in space group R-3m, lies 24 meV per atom below the crystal. That structure has a formation energy of −1.459 eV per atom and 11.7 Å³ per atom, and is listed with 13 atoms in its primitive cell. On its own mesh of k-points, that structure's gap is zero in r²SCAN.", "No lower state came from starting with parallel or opposed spins. The first, coarse run had moments, which died in the relaxation."]}, "run_times": {"relaxation_and_ground_state": ["r²SCAN single point, 10 runs (13 atoms): from 11 s (216 k-points, light settings) to 34 s (196 k-points, spin-polarised, light settings) on 4 vCPUs (AMD EPYC), summing to 3.9 min.", "r²SCAN single point, 3 runs (26 atoms, spin-polarised, light settings): from 21 s (98 k-points) to 29 s (108 k-points) on 16 vCPUs (AMD EPYC), summing to 76 s.", "r²SCAN relaxation, 2 runs (13 atoms, 294 k-points, spin-polarised, 5 steps): 26 to 30 s each on 16 vCPUs (AMD EPYC).", "r²SCAN single point with band energies (13 atoms, 294 k-points, bands at 148 k-points): 18 s on 16 vCPUs (AMD EPYC).", "Together these used 55 vCPU-minutes."]}}